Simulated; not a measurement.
{"formula": "Al4SbAs3", "space_group": "P-43m", "property": "vacancy", "of": {"defect": "Sb vacancy", "charge": 0}, "method": {"name": "r²SCAN+rVV10 supercell, relaxed in a fixed cell", "program": "dft", "known_error": "In 25 pure metals the vacancy's energy was 0.3 eV from the measured one on average and up to 1.1 eV off, and five vacancies other than O's in compounds with a gap were 0.2 to 1.1 eV too low; no alloy or metallic compound was checked, and of magnetic compounds only two oxides, whose O vacancies were 0.3 and 0.9 eV too high."}, "notes": ["It is in a supercell of 64 atoms that repeats every 11.6 Å.", "In the compound the chemical potential of Sb is at most its element's, and wherever it is lower, the vacancy costs less by as much.", "This functional tends to spread electrons that may really be localised, with a distortion and a deep level, and no starting structure was made to localise one.", "Only the neutral defect was calculated, though in a crystal with a gap a charged one may cost less.", "The values leave out spin–orbit coupling.", "The remaining notes are on the crystal's structure and ground state.", "Without spin–orbit coupling, a narrow gap in r²SCAN+rVV10 of a compound of Sb, Te, Hg or Tl can be too wide as well as too narrow.", "With spin–orbit coupling a gap in r²SCAN+rVV10 is usually too narrow, so it needn't be nearer the real one than the gap without."], "values": {"formation_energy_with_its_atom_put_in_its_element_eV": 3.83, "the_same_with_no_atom_moved_eV": 4.12, "element_as": "rhombohedral Sb (space group R-3m)", "change_of_net_moment_muB": 1.0}, "structure": {"cell": {"a": 5.79}, "sites": [["Al", "4e", 0.2591, 0.2591, 0.2591], ["Sb", "1a", 0, 0, 0], ["As", "3c", 0, 0.5, 0.5]], "relaxed_in": "r²SCAN+rVV10", "starting_structure": "an ordered model of a disordered alloy, made by putting other elements into a structure from the Materials Project or the Crystallography Open Database and relaxing it with the learned potential PET-OMat"}, "ground_state": {"method": "r²SCAN+rVV10", "program": "dft", "energy_above_hull_meV_per_atom": 30, "magnetic_order": "none"}, "notes_on_the_results": {"notes": ["Relaxing moves the nearest atoms: 4 Al by 0.35 Å inwards on average.", "The crystal's gap in r²SCAN+rVV10 is 1.06 eV, and the vacancy leaves 1.0 electrons in the conduction band or near it. In so small a cell, the vacancy's energy can lie 0.5 eV from a lone one's.", "A learned potential (PET-OMat) gave DFT its first guess, and found no other low minimum by pushing the atoms around this vacancy. From the undistorted crystal, DFT reached the same energy."]}, "run_times": {"this_property": ["The learned potential PET-OMat, relaxations of a supercell with a vacancy (63 atoms, 1 defect position): 29 s on 16 vCPUs (Intel Xeon).", "r²SCAN+rVV10 relaxation in a fixed cell, 5 runs (4 k-points): from 10 s (63 atoms, 4 steps) to 27 s (63 atoms, 9 steps) on 16 vCPUs (AMD EPYC), summing to 91 s.", "r²SCAN+rVV10 single point, 6 runs (63 atoms, spin-polarised): from 13 s (4 k-points) to 45 s (3×3×3 k-mesh) on 16 vCPUs, summing to 2.3 min.", "r²SCAN+rVV10 single point (8 atoms, 6×6×6 k-mesh): 8 s on 4 vCPUs (AMD EPYC).", "Together these used 70 vCPU-minutes.", "Its runs, timed or not, include those on the perfect crystal, but not any shared ones behind its element's energy."]}}